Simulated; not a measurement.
{"formula": "K2Zn2Si8O19", "space_group": "C2", "property": "electronic permittivity and Born charges", "method": {"name": "HSE06 perturbation theory, with the ions held, on the structure from r²SCAN", "program": "dft", "known_error": "In our tests of HSE06 on 19 crystals without moments, the electronic permittivity was typically 2% from the measured one, and at worst 35% too low."}, "notes": ["The indices and the reflectance, at normal incidence, hold well below the gap and above the vibrations, and the polarisability is by Clausius and Mossotti's relation. A single permittivity is a mean over directions, and the single index and the reflectance follow from the mean electronic permittivity. The principal indices are listed lowest first, and the birefringence is their spread.", "Tensors have x along a and y in the plane of a and b, and a Born tensor is that of the atom at its site's listed position, with a row for each direction of the field. An element's sites are numbered in the structure's order.", "The structure's stability wasn't tested in HSE06.", "The remaining notes are on the crystal's structure and ground state.", "The gap in r²SCAN is typically 20 to 30% too narrow, by our tests."], "structure": {"cell": {"a": 13.776, "b": 5.075, "c": 12.457, "beta": 107.15}, "sites": [["K", "4c", 0.123, 0, 0.1475], ["Zn", "4c", 0.1997, 0.037, 0.9115], ["Si", "4c", 0.0029, 0.6689, 0.6667], ["Si", "4c", 0.073, 0.5286, 0.9246], ["Si", "4c", 0.1255, 0.18, 0.4263], ["Si", "4c", 0.2051, 0.9453, 0.6601], ["O", "2a", 0, 0.6294, 0], ["O", "4c", 0.0138, 0.6412, 0.7988], ["O", "4c", 0.0345, 0.3933, 0.3963], ["O", "4c", 0.0822, 0.8937, 0.3789], ["O", "4c", 0.0824, 0.2159, 0.9288], ["O", "4c", 0.1075, 0.7524, 0.6447], ["O", "4c", 0.1771, 0.1647, 0.5601], ["O", "4c", 0.1821, 0.6781, 0.9661], ["O", "4c", 0.2061, 0.2558, 0.3603], ["O", "4c", 0.244, 0.072, 0.7816]], "relaxed_in": "r²SCAN", "starting_structure": "a calculated one from the Materials Project"}, "values": {"electronic_permittivity": 2.42, "refractive_index": 1.55, "principal_refractive_indices": [1.552, 1.552, 1.561], "birefringence": 0.01, "reflectance_below_the_gap": 0.047, "electronic_polarisability_Å3_per_formula_unit": 31.9, "electronic_permittivity_tensor": [[2.42, 0, -0.01], [0, 2.41, 0], [-0.01, 0, 2.43]], "born_charges_e": [{"site": "K", "mean": 1.2, "tensor": [[1.2, 0, 0.01], [-0.02, 1.2, -0.01], [0.02, -0.01, 1.21]]}, {"site": "Zn", "mean": 2.0, "tensor": [[1.97, 0.08, -0.01], [-0.08, 2.03, 0.06], [-0.11, -0.01, 2.01]]}, {"site": "Si1", "mean": 3.43, "tensor": [[3.33, 0.26, 0.21], [0.12, 3.5, -0.12], [0.01, -0.03, 3.46]]}, {"site": "Si2", "mean": 3.15, "tensor": [[3.26, -0.24, -0.17], [0.18, 3.09, -0.12], [0, -0.04, 3.09]]}, {"site": "Si3", "mean": 3.42, "tensor": [[3.33, 0.24, -0.1], [-0.08, 3.54, -0.41], [0.16, -0.06, 3.4]]}, {"site": "Si4", "mean": 3.31, "tensor": [[3.45, -0.06, -0.15], [-0.02, 2.88, -0.01], [-0.15, -0.09, 3.59]]}, {"site": "O1", "mean": -1.82, "tensor": [[-2.51, 0, 0.91], [0, -1.33, 0], [0.82, 0, -1.63]]}, {"site": "O2", "mean": -1.79, "tensor": [[-1.21, 0.04, -0.11], [0.01, -1.28, 0.43], [-0.04, 0.4, -2.89]]}, {"site": "O3", "mean": -1.72, "tensor": [[-1.51, 0.62, -0.26], [0.66, -2.3, 0.55], [-0.26, 0.55, -1.35]]}, {"site": "O4", "mean": -1.77, "tensor": [[-1.51, -0.7, -0.31], [-0.64, -2.37, -0.51], [-0.33, -0.58, -1.42]]}, {"site": "O5", "mean": -1.66, "tensor": [[-1.62, 0.39, 0.04], [0.28, -2.17, -0.01], [0, 0.02, -1.19]]}, {"site": "O6", "mean": -1.73, "tensor": [[-2.56, -0.78, 0.03], [-0.7, -1.41, 0], [0.13, 0.04, -1.22]]}, {"site": "O7", "mean": -1.72, "tensor": [[-1.12, -0.01, -0.06], [0.03, -1.43, 0.69], [-0.13, 0.6, -2.62]]}, {"site": "O8", "mean": -1.78, "tensor": [[-1.93, -0.32, -0.38], [-0.36, -1.92, 0.16], [-0.4, 0.12, -1.49]]}, {"site": "O9", "mean": -1.78, "tensor": [[-2.46, -0.75, 0.56], [-0.65, -1.45, 0.24], [0.45, 0.19, -1.42]]}, {"site": "O10", "mean": -1.66, "tensor": [[-1.36, -0.04, 0.25], [-0.04, -1.27, -0.3], [0.23, -0.31, -2.34]]}]}, "ground_state": {"method": "r²SCAN", "program": "dft", "energy_above_hull_meV_per_atom": 0, "magnetic_order": "none"}, "run_times": {"this_property": ["HSE06 single point (31 atoms, 9 k-points): 29 s on 16 vCPUs (Intel Xeon).", "HSE06 DFPT permittivity and Born charges with their ground state (31 atoms, 9 k-points, further k-points of its own for the field's response): 2.8 min on 16 vCPUs (Intel Xeon).", "Together these used 53 vCPU-minutes."]}}